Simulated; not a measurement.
{"formula": "K4VS4", "space_group": "P4_2/nmc", "property": "refractive index and optical absorption", "method": {"name": "r²SCAN+rVV10 by independent particles, moved to HSE06's gap, without excitons, local fields, phonons or spin–orbit coupling", "program": "dft", "known_error": "We have no test on magnets, and in our tests on 54 other crystals with direct gaps over 1.2 eV, it missed the refractive index measured below the gap by 3% on average."}, "notes": ["HSE06 can open a false gap in a magnetic chalcogenide, pnictide or intermetallic compound of V, Cr, Fe, Co or Ni that is really a metal, or make a real gap far too wide: in one of our tests three times the measured one.", "The onsets share the error of HSE06's gap. In our tests on 44 magnetic insulators of 3d metals, HSE06 missed the measured gap, mostly an edge of absorption, by 0.7 eV on average, and was usually too wide.", "The remaining notes are on the crystal's structure and ground state.", "Without a U, the gap in r²SCAN+rVV10 of a compound with moments on an open d shell can be several times too narrow.", "r²SCAN+rVV10 can choose the wrong magnetic order, or give one to a crystal that really has none."], "caution": "Some of these results are doubtful; see the notes after them.", "structure": {"origin_choice": 2, "cell": {"a": 8.761, "c": 6.693}, "sites": [["K", "8g", 0.25, 0.0268, 0.598], ["V", "2a", 0.75, 0.25, 0.75], ["S", "8g", 0.25, 0.5374, 0.0687]], "relaxed_in": "r²SCAN+rVV10", "starting_structure": "a guess, made by putting other elements into another crystal's structure, and relaxing or resizing it with learned potentials"}, "values": {"refractive_index_at_long_wavelengths": 1.91, "electronic_permittivity": 3.67, "refractive_index_at_589_nm": 2.06, "refractive_index_at_589_nm_by_polarisation": {"across c": 2.03, "along c": 2.11}, "birefringence_at_long_wavelengths": 0.016, "birefringence_at_589_nm": 0.081, "abbe_number": null, "onset_of_direct_absorption_at_1_per_μm_eV": 2.09, "onset_above_band_gap_eV": 0.06, "onset_of_direct_absorption_at_10_per_μm_eV": 2.86, "direct_absorption_at_589_nm_per_μm": 1.6, "efficiency_of_an_ideal_solar_cell_0.5_μm_thick_by_direct_absorption_percent": 9.2}, "ground_state": {"method": "r²SCAN+rVV10", "program": "dft", "energy_above_hull_meV_per_atom": 0, "magnetic_order": "ferromagnetic", "kind_of_order_is_decided_in_this_method": false}, "notes_on_the_results": {"notes": ["Every transition is moved up by 1.62 eV, which makes the least direct gap 2.04 eV, as in HSE06. That is also its band gap, to within 0.02 eV.", "The transition across r²SCAN+rVV10's least direct gap, at Γ, is forbidden or nearly so: its Kane energy 2|p|²/m is under 0.01 eV. The first transition at that point whose mean Kane energy is 1 eV or more lies 2.82 eV higher.", "The polarisations' onsets lie close together: their spread, from where one reaches 1 per μm to where all do, is 0.02 eV.", "Up to 9 eV, the mean ε₂, smoothed by 0.1 eV, has 6 peaks, of which the lowest in energy and the most prominent are 0.78 at 2.9 eV, 1.8 at 3.8 eV, 3.7 at 4.9 eV and 4.7 at 7.2 eV.", "Light of 589 nm lies above the direct gap, so the index there is the real part of a complex one, which we haven't tested and which can change fast with the wavelength. The mean index rises by 0.0737 from 656 to 486 nm, for an Abbe number of 14.2, which doesn't count, since the crystal absorbs at or near those wavelengths.", "Sunlight (AM1.5G) offers 13.9 mA/cm² above the band gap of 2.03 eV, of which a film 500 nm thick on a mirror, with no reflection at its front, absorbs 5.8. With only the radiative loss of a perfect absorber with that gap, a film's efficiency would be 9.2%. That is as uncertain as the absorption near the edge.", "The shift exceeds the gap that it corrects, so the strength of the absorption near the edge is uncertain. Where that absorption is strong, the index is uncertain too, even at long wavelengths. In a magnet one shift for all transitions is crude, and those within an ion's own shell, which colour many such crystals, are missing.", "The remaining notes are on the crystal's structure and ground state.", "The magnetic order is undecided, since the lowest states are too close to rank with confidence."]}, "run_times": {"this_property": ["HSE06 single point with band energies (18 atoms, 3×3×3 k-mesh, bands at 5 k-points, spin-polarised): 64 s on 16 vCPUs (Intel Xeon).", "r²SCAN+rVV10 single point with independent-particle optics (18 atoms, 96 k-points, 48-point k-mesh for the optics, 175 bands, k·p interpolation between the k-points, spin-polarised): 46 s on 16 vCPUs (Intel Xeon).", "r²SCAN+rVV10 single point with independent-particle optics (18 atoms, 96 k-points, 1 k-point for the optics, 34 empty bands, spin-polarised): 35 s on 16 vCPUs (Intel Xeon).", "Together these used 39 vCPU-minutes."]}}